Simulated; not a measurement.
{"formula": "RbScPo2", "space_group": "R-3m", "property": "band gap", "method": {"name": "HSE06, without phonons or spin–orbit coupling, but for the values that name the coupling", "program": "dft", "known_error": "We have no test against measurement on compounds of Po or At, and in our tests on 56 of Tl, Pb or Bi, HSE06 without spin–orbit coupling missed the measured gap by 0.5 eV on average, and was usually too wide."}, "notes": ["The change that spin–orbit coupling makes to the gap is from HSE06 made self-consistent with it.", "The gap with the coupling is the one to compare with measurement.", "In our tests on 16 gaps under 4 eV, HSE06 with the coupling was 0.2 eV narrower than measured on average, and it can be 1 eV narrower in an ionic crystal.", "Coordinates of k are in the reciprocal axes of the conventional cell.", "The remaining notes are on the crystal's structure and ground state.", "Nearly all the compounds of Po from which the hull is built are copies of like elements' compounds, so a missing competing phase is likelier than usual.", "The ground state's two gaps alone don't show whether spin–orbit coupling has inverted the bands."], "structure": {"cell": {"a": 4.409, "c": 25.734}, "sites": [["Rb", "3a", 0, 0, 0], ["Sc", "3b", 0, 0, 0.5], ["Po", "6c", 0, 0, 0.2313]], "relaxed_in": "r²SCAN+rVV10", "starting_structure": "a calculated one, made by putting other elements into a structure from the Materials Project or the Crystallography Open Database, with its cell estimated from like compounds, by learned potentials and a fit to DFT's volumes"}, "values": {"band_gap_eV": 1.33, "gap_type": "indirect", "valence_top_at": "Γ", "conduction_bottom_at": "zone-boundary point k = (0, 0.5, 1)", "least_direct_gap_eV": 1.89, "least_direct_gap_at": "Γ", "band_gap_with_spin_orbit_eV": 0.44, "least_direct_gap_with_spin_orbit_eV": 0.98}, "ground_state": {"method": "r²SCAN+rVV10", "program": "dft", "energy_above_hull_meV_per_atom": 0, "band_gap_eV": 0.91, "band_gap_with_spin_orbit_eV": 0.11, "magnetic_order": "none"}, "run_times": {"this_property": ["HSE06 single point with band energies (4 atoms, 108 k-points, bands at 2 k-points): 49 s on 16 vCPUs (Intel Xeon).", "HSE06+SOC single point (4 atoms, 108 k-points): 83 s on 16 vCPUs (Intel Xeon).", "HSE06+SOC single point with band energies (4 atoms, 108 k-points, bands at 3 k-points): 1.8 min on 16 vCPUs (AMD EPYC 9R45).", "Together these used 63 vCPU-minutes."]}}